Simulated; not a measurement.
{"formula": "NaBH4", "space_group": "P4_2/nmc", "property": "relaxed structure and ground state", "method": {"name": "vdW-DF3-opt2", "program": "VASP 6.6.1", "in_general": "The crystal is relaxed with density functional theory in VASP, a plane-wave PAW code, using vdW-DF3-opt2, a nonlocal van der Waals functional, with spin. DFT starts from a learned potential's guess (PET-MAD or PET-OMat) where that lies near the starting structure, and from the starting structure too where the guess goes far. A few collinear magnetic orders are tried wherever a moment survives, and the relaxation keeps the starting symmetry unless such an order lowers it. All this is at 0 K, for perfectly ordered crystals, without zero-point energy, spin–orbit coupling or a Hubbard U. VASP gives the energies, forces and stresses, and our own optimiser moves the atoms and the cell, with the stress corrected for the finite cutoff.", "caveats": ["At room temperature it is cubic, with its BH₄ ions oriented at random. This is the ordered tetragonal form that it takes when cold."]}, "values": {"volume_Å3_per_atom": 8.81, "density_g_per_cm3": 1.19, "formation_energy_eV_per_atom": -0.349, "band_gap_eV": 6.2, "least_direct_gap_eV": 6.26, "magnetic_order": "none"}, "structure": {"origin_choice": 2, "cell": {"a": 4.276, "c": 5.785}, "sites": [["Na", "2a", 0.75, 0.25, 0.75], ["B", "2b", 0.75, 0.25, 0.25], ["H", "8g", 0.25, 0.5149, 0.6284]], "relaxed_in": "vdW-DF3-opt2", "starting_structure": "a calculated one from the Materials Project", "before_relaxation": {"space_group": "P4_2/nmc", "origin_choice": 2, "cell": {"a": 4.276, "c": 5.799}, "sites": [["Na", "2a", 0.75, 0.25, 0.75], ["B", "2b", 0.75, 0.25, 0.25], ["H", "8g", 0.25, 0.5168, 0.6293]]}}, "notes_on_the_results": {"notes": ["Relaxed NaBH₄: space group P4_2/nmc, 12 atoms in the primitive cell, 8.81 Å³ per atom, 1.19 g/cm³", "Neighbours: Na has 12 H (4 at 2.41 and 8 at 2.52 Å). B has 4 H at 1.23 Å. H has 1 B at 1.23 Å and 3 Na (1 at 2.41 and 2 at 2.52 Å).", "Formation energy: −0.349 eV per atom, from bcc Na (space group Im-3m), α-rhombohedral B (space group R-3m) and H₂ molecules.", "Magnetism: no moments survive from a start with parallel spins.", "Band gap (vdW-DF3-opt2): 6.20 eV, indirect, from Γ to a point near k = (0, 0, 0.22). At their nearest, the two edges' k-points lie 0.24 Å⁻¹ apart. The least direct gap is 6.26 eV, at a point near k = (0, 0, 0.2). Here k is in the reciprocal axes of the conventional cell."]}, "run_times": {"this_calculation": ["VASP, vdW-DF3-opt2 single point (12 atoms, 54 k-points, spin-polarised, light settings): 27 s on 16 vCPUs (Intel Xeon).", "The learned potential PET-OMat, finite-difference Hessian to precondition DFT's relaxation, 2 runs (12 atoms): 11 to 13 s each on 4 vCPUs (AMD EPYC).", "VASP, vdW-DF3-opt2 relaxation, 2 runs (12 atoms, 3 steps): 33 s (54 k-points) and 49 s (245 k-points) on 16 vCPUs.", "VASP, vdW-DF3-opt2 single point with band energies (12 atoms, 96 k-points, bands at 95 k-points): 36 s on 16 vCPUs (AMD EPYC).", "Together these used 40 vCPU-minutes."]}}